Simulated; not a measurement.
{"formula": "Na3B3O5(OH)2", "space_group": "Pnma", "property": "lattice thermal conductivity", "of": {"temperature_K": 300}, "method": {"name": "the phonons' Boltzmann equation with three-phonon, four-phonon and isotope scattering, and wave-like tunnelling between branches, on forces from r²SCAN", "program": "The DFT code, and phono3py 4.13, with our own scripts for the force constants, the four-phonon rates and the isotopes' scattering", "known_error": "In our test of r²SCAN near 300 K on 44 crystals that are bonded in three dimensions, it lay typically 13% above single crystals' measured values and 50% above polycrystals', and one in ten was off by a factor of 2. None of those was a metal or a magnet, or held hydrogen. Our first tests had four-phonon rates from the quartic constants alone. With this record's method, on r²SCAN's or r²SCAN+rVV10's forces from the DFT code, 68 crystals' conductivities near 300 K lay a median of 12% above their measured values, and missed them by a factor of 1.3 on average. Most of those have no molecular ion."}, "notes": ["The conductivity is a mean over directions, for the perfect lattice as it is at 0 K, whether or not that survives to this temperature.", "The force constants were fitted to the forces in 36 randomly displaced supercells, with Born charges found by perturbation theory with r²SCAN.", "The strongest bonds set the cubic forces' share, which says little of a loosely held atom.", "The carriers' medians are weighted by the heat that each mode carries, and that of the free path needn't be the product of the other two. These medians follow whichever modes still carry the heat, so more scattering can raise them.", "Branches are counted from the lowest at each wavevector.", "The phonons' mesh has 75 wavevectors, and a listed mode's share of the heat is that of all its equivalent wavevectors together. The modes nearest Γ also stand for the longer waves that the mesh misses, so their shares, and those of the lowest frequencies, depend on the mesh.", "Tunnelling between branches is in the conductivity, and is left out of the shares of the heat and of the medians.", "Hydrogen's zero-point motion is large, and its effect on the force constants is left out. In our test, r²SCAN gave LiH 1.5 times its measured conductivity, and NaH 3 times a pressed pellet's.", "An element's sites are numbered in the order in which the structure lists them.", "Wavevectors q are in the reciprocal axes of the conventional cell.", "The remaining notes are on the crystal's structure and ground state.", "The gap in r²SCAN is typically 20 to 30% too narrow, by our tests."], "values": {"conductivity_W_per_m_K": 2.2, "conductivity_by_axis_W_per_m_K": {"a": 2.6, "b": 2.4, "c": 1.6}, "isotopically_pure_conductivity_W_per_m_K": 2.2, "conductivity_in_100_nm_grains_W_per_m_K": 1.9, "conductivity_by_axis_within_one_100_nm_grain_W_per_m_K": {"a": 2.3, "b": 2.0, "c": 1.5}, "frequency_below_which_heat_is_carried_in_100_nm_grains_cm-1": {"50%": 69, "90%": 150}, "percent_of_heat_by_the_lowest_three_branches_in_100_nm_grains": 61, "lattice_thermal_diffusivity_mm2_per_s": 0.93, "isochoric_heat_capacity_MJ_per_m3_K": 2.38, "heat_carriers": {"median_free_path_nm": 12, "median_speed_km_per_s": 3.1, "median_lifetime_ps": 3.5, "percent_of_heat_capacity_that_carries_half_the_heat": 0.92}, "frequency_below_which_heat_is_carried_cm-1": {"50%": 67, "90%": 133}, "percent_of_heat_by_frequency_cm-1": {"0 to 40": 19, "40 to 60": 26, "60 to 80": 23, "80 to 100": 13, "100 to 120": 7, "120 to 140": 2, "140 to 160": 2, "160 to 180": 2, "180 to 200": 1, "over 200": 5}, "percent_of_heat_by_branch": {"1": 24, "2": 22, "3": 20, "4": 7, "5": 6, "6": 2, "7 to 180": 20}, "modes_that_carry_the_most_heat": [{"branch": 2, "at": "q = (0, 1/5, 0)", "equivalent_wavevectors": 2, "frequency_cm-1": 31, "speed_km_per_s": 3.2, "lifetime_ps": 21, "percent_of_heat": 4.2}, {"branch": 1, "at": "q = (1/5, 0, 0)", "equivalent_wavevectors": 2, "frequency_cm-1": 24, "speed_km_per_s": 3.2, "lifetime_ps": 27, "percent_of_heat": 3.8}, {"branch": 2, "at": "q = (1/5, 1/5, 1/3)", "equivalent_wavevectors": 8, "frequency_cm-1": 60, "speed_km_per_s": 3.6, "lifetime_ps": 4.6, "percent_of_heat": 3.8}, {"branch": 3, "at": "q = (1/5, 1/5, 0)", "equivalent_wavevectors": 4, "frequency_cm-1": 69, "speed_km_per_s": 5.1, "lifetime_ps": 4.8, "percent_of_heat": 3.8}, {"branch": 1, "at": "q = (1/5, 1/5, 0)", "equivalent_wavevectors": 4, "frequency_cm-1": 35, "speed_km_per_s": 3.5, "lifetime_ps": 7.6, "percent_of_heat": 2.9}, {"branch": 3, "at": "q = (0, 1/5, 0)", "equivalent_wavevectors": 2, "frequency_cm-1": 53, "speed_km_per_s": 5.3, "lifetime_ps": 5.4, "percent_of_heat": 2.9}, {"branch": 2, "at": "q = (0, 1/5, 1/3)", "equivalent_wavevectors": 4, "frequency_cm-1": 54, "speed_km_per_s": 4.0, "lifetime_ps": 4.8, "percent_of_heat": 2.8}, {"branch": 3, "at": "q = (1/5, 0, 0)", "equivalent_wavevectors": 2, "frequency_cm-1": 51, "speed_km_per_s": 6.5, "lifetime_ps": 4.7, "percent_of_heat": 2.7}], "heat_capacity_weighted_anharmonic_linewidth_percent_of_frequency": 2.9, "cubic_forces_at_classical_thermal_displacements_percent_of_harmonic": 15, "four_phonon_percent_of_heat_carrying_phonons_scattering": 10, "tunnelling_percent_of_conductivity": 21}, "structure": {"cell": {"a": 8.862, "b": 7.11, "c": 9.53}, "sites": [["Na", "4c", 0.0368, 0.25, 0.1696], ["Na", "8d", 0.2285, 0.5022, 0.8031], ["H", "8d", 0.0844, 0.6208, 0.1081], ["B", "4c", 0.1773, 0.25, 0.5196], ["B", "4c", 0.4047, 0.25, 0.0426], ["B", "4c", 0.4857, 0.25, 0.7845], ["O", "4c", 0.061, 0.25, 0.4201], ["O", "4c", 0.1395, 0.25, 0.6597], ["O", "4c", 0.3008, 0.25, 0.1421], ["O", "4c", 0.3211, 0.25, 0.4755], ["O", "4c", 0.3733, 0.25, 0.8994], ["O", "8d", 0.0338, 0.5806, 0.195]], "relaxed_in": "r²SCAN", "starting_structure": "a measured one from the Crystallography Open Database"}, "ground_state": {"method": "r²SCAN", "program": "dft", "energy_above_hull_meV_per_atom": 0, "magnetic_order": "none"}, "notes_on_the_results": {"notes": ["The isotopes' scattering is by Tamura's formula, with each atom's density of modes from our own sum over 5,555 wavevectors, in place of phono3py's widths.", "The four-phonon rates are our own sum of the golden rule. Beside the quartic constants, their amplitude has the cubic ones in second order, which cancel much of the quartic term where stiff bonds swing.", "Resonances, which the three-phonon rates already count, are subtracted from the four-phonon ones, and a rate that then falls below zero is set to zero.", "The conductivity may not be converged, since the mesh of phonons has only 75 wavevectors.", "The value along b is rough, since in the relaxation-time approximation it changes by 22% between a coarser mesh of phonons and this one.", "The conductivity would be 9% higher without four-phonon scattering, and unchanged in the relaxation-time approximation.", "Our own correction for the longest sound waves, which phono3py's mesh samples poorly, gives 14% of the conductivity.", "The grains' walls are taken to scatter every phonon. The conductivity in grains includes 0.47 W/(m K) of tunnelling, which was calculated again with the walls' scattering added to the modes' widths. The values by axis within one grain include tunnelling.", "Tunnelling isn't calculated again for the mean values without four-phonon scattering and with one isotope of each element, but is held at 0.47 W/(m K).", "By the fitted force constants, the lowest optical mode at Γ is 51 cm⁻¹, moving the atoms mostly along b, with 57% of its kinetic energy on O (15% on O6 and 12% on O1) and 36% on Na (22% on Na2 and 14% on Na1); and the lowest mode of the waves that double the cell, at q = (0, 0, 1/2), is 34 cm⁻¹, moving the atoms mostly along b, with 55% of its kinetic energy on O (15% on O6), 33% on Na (21% on Na2 and 12% on Na1) and 11% on B. Under 40 cm⁻¹ the fit can be off by tens of cm⁻¹, and can hide a weak instability. A mode can be low because its atoms are heavy, so these shares needn't show which atom is held most loosely.", "A separate calculation of its harmonic spectrum, by frozen waves, found no imaginary mode at its own wavevectors."]}, "run_times": {"this_property": ["Drawing of randomly displaced supercells: 6 s on 4 vCPUs (AMD EPYC).", "r²SCAN single point, 40 runs: from 11 s (240 atoms, 1 k-point) to 70 s (300 atoms, 2 k-points) on 16 vCPUs, summing to 16 min.", "r²SCAN DFPT permittivity and Born charges with their ground state (60 atoms, 16 k-points, further k-points of its own for the field's response): 30 s on 16 vCPUs (AMD EPYC).", "phono3py and our own script, phonon Boltzmann transport with three-phonon scattering and randomly sampled four-phonon processes, after a fit of force constants to given forces (60 atoms, 75 three-phonon q-points): 42 min on 16 vCPUs (AMD EPYC).", "Together these used 16 vCPU-hours."]}}